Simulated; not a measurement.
{"formula": "SrCu6As4", "space_group": "I4/mmm", "property": "orbital make-up of the electronic states", "method": {"name": "r²SCAN, with Löwdin's projections of the states", "program": "our DFT code", "known_error": "In our tests on 61 crystals, our DFT code and VASP agreed within 0.05 eV on a centre and 1 point on a share nine times in ten, but another choice of orbitals often changes a share by 10 to 60% of itself, and typically moves a centre by 0.1 eV, or by 0.3 for an early metal's d and 0.7 for a metal's p."}, "notes": ["Our DFT code projects the states on free atoms' orbitals, made orthogonal by Löwdin's method, and our own script averages over energy, so counts and shares are approximate.", "A shell's centre is the mean energy of the middle 80% of its filled states, over all its element's atoms, and its marks are the means around their 10% and 90% points. Its count includes its share of the bonds, so a formally empty shell has one too.", "Energies are from the Fermi level, and states are counted down to −12 eV, or −17 for As 4s and As 4p. A shell may have gaps between its marks, so its centre is a mean and needn't be a level. Weight in a distant band can pull a mark far out, and the centre too.", "Densities of states are of both spins, and are converged to about 5%, except beside narrow peaks and in dips. Those at the Fermi level are averaged over about 0.1 eV, so beside a steep edge they take in its tail.", "The rest of the states lies in shells that aren't named, such as most elements' outer s, or in no orbital, as between the atoms. Most metals' empty p shells aren't projected on, so their neighbours' counts and shares take in part of that weight.", "The empty d shell of Sr is projected on for the shares, and not for the counts.", "The d shell of Sr is wide enough to take in part of the neighbours' states, so its weight at the Fermi level can be too high."], "values": {"filled_shells": {"Cu 3d": {"electrons_per_atom": 9.7, "centre_eV": -3.07, "lower_mark_eV": -4.4, "upper_mark_eV": -1.9}, "As 4s": {"electrons_per_atom": 1.7, "centre_eV": -11.73, "lower_mark_eV": -12.8, "upper_mark_eV": -5.7}, "As 4p": {"electrons_per_atom": 4.2, "centre_eV": -3.93, "lower_mark_eV": -6.2, "upper_mark_eV": -0.8}}, "states_at_the_fermi_level_per_eV_per_atom": 0.32, "mean_states_per_eV_per_atom_in_ranges_from_the_fermi_level": {"−1.5 to 0 eV": 0.47, "−0.3 to 0 eV": 0.34, "0 to 0.3 eV": 0.29, "0 to 1.5 eV": 0.22}, "shares_at_the_fermi_level_percent": {"As 4p": 53, "Cu 3d": 31, "Sr 4d": 4, "As 4s": 3, "the rest": 8}, "states_at_the_fermi_level_per_eV_per_atom_of_its_element": {"Sr 4d": 0.15, "Cu 3d": 0.18, "As 4s": 0.027, "As 4p": 0.46}}, "structure": {"cell": {"a": 4.149, "c": 21.365}, "sites": [["Sr", "2a", 0, 0, 0], ["Cu", "4d", 0, 0.5, 0.25], ["Cu", "8g", 0, 0.5, 0.1229], ["As", "4e", 0, 0, 0.1873], ["As", "4e", 0, 0, 0.4383]], "relaxed_in": "r²SCAN", "starting_structure": "a calculated one from the Alexandria database"}, "ground_state": {"method": "r²SCAN", "program": "our DFT code", "energy_above_hull_meV_per_atom": 21, "magnetic_order": "none"}, "notes_on_the_results": {"notes": ["Within 1.5 eV of the Fermi level the density of states, per eV and atom and averaged over about 0.1 eV, is highest (0.77) at the lower end of that range. Within 1.5 eV of the Fermi level it is lowest (0.14) at the upper end of that range."]}, "run_times": {"this_property": ["Our DFT code, r²SCAN single point with density of states, 2 runs (11 atoms, 9×9×9 k-mesh, 16×16×16 k-mesh for the density of states): 37 to 38 s each on 16 vCPUs (AMD EPYC).", "Of these, the runs added for the analysis of the shells (methods run: r²SCAN) used 9.9 vCPU-minutes.", "Of these, the runs added for the analysis of the Fermi level (methods run: r²SCAN) used 10 vCPU-minutes.", "A calculation may also rest on runs that weren't added for it."]}}